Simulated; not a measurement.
{"material": "amorphous SiO₂/largely crystalline HfO₂ with an oxide layer of 50% Y and 50% Zr", "family": "dipole layers between amorphous silica and largely crystalline hafnia", "design": {"dopant": "Y", "codopant": "Zr", "share": 50}, "added_cations_1e14_per_cm2": {"Y": 3.63, "Zr": 3.63}, "method": "Learned potentials made this structure. NEP89 quenched the two films, and PET-MAD relaxed them, and then, with every mass set to 25 u, melted the middle of the stack at 5000 K, held it at 3200 K for 4.5 ps, cooled it to 1400 K in 9 ps and then to 100 K, and relaxed it. r²SCAN at 500 eV (PAW, Γ point, dipole correction) then relaxed it for up to 12 steps, towards 0.12 eV/Å. Atoms tagged 0 stayed where the potentials put them, and those tagged 2 moved as one body. The undoped stacks' and crystalline oxides' values were calculated beforehand in the DFT code, with the same PAW files. A threshold shift is the vacuum step of a blank, which is the same stack with a layer of HfO₂, less this stack's.", "check_against_measurements": "This method missed its check: for six elements, differences between mean shifts were 0.32 V off, where 0.25 was allowed and predicting no change gives 0.44. That supports a large change's direction, and not its size. The other quantities are unchecked. Measured with Y alone, in other stacks: −0.14 V for 0.1 nm of its oxide, and −0.22 V for 0.7 nm (Zheng et al., IEEE Transactions on Electron Devices, 2022). No measured shift was compared for Zr.", "limits": "There is no silicon channel, gate metal or fixed charge, and the layer was put at the interface by hand. The potentials have no explicit long-range electrostatics. PET-MAD's energies favour large dipoles more than r²SCAN's do, so it probably exaggerates differences between layers. The slab's free faces can set its gap. The melt's height is fixed by an assumed volume for each oxide, which the added thickness mostly repeats.", "note": "This is one small glass. Its step scatters from glass to glass by 0.6 to 1.2 V, depending on the layer, so only the mean of many is a prediction. A state's shares are as the DFT code divides it among the atoms, and another division would give other shares.", "zero_of_the_shifts": "The blank only adds HfO₂ to HfO₂, which should shift nothing, yet its vacuum step lies 0.26 ± 0.05 V from that of the stack with no layer, for an unknown cause. So the zero of these shifts is unsure by about that much, and those from the blank were mostly more negative than the measured ones.", "threshold_shift_of_all_cells_V": {"mean": -0.286, "standard_error": 0.068, "cells": 128, "mean_from_the_stack_with_no_layer": -0.021}, "r2SCAN": {"vacuum_step_hafnia_less_silica_eV": -0.384, "slab_gap_eV": 4.015, "highest_filled_state_shares": {"Si": 0.0, "O": 0.95, "Hf": 0.05, "Y": 0.0, "Zr": 0.0}, "lowest_empty_state_shares": {"Si": 0.05, "O": 0.57, "Hf": 0.03, "Y": 0.26, "Zr": 0.08}, "threshold_shift_V": -1.468, "largest_force_left_eV_per_angstrom": 0.209, "dopants": {"Y": {"effective_coordination_number": 4.86, "oxygen_bond_angstrom": 2.247, "share_of_its_oxygens_on_Si": 0.18, "share_of_its_oxygens_on_Hf": 0.65}, "Zr": {"effective_coordination_number": 5.09, "oxygen_bond_angstrom": 2.065, "share_of_its_oxygens_on_Si": 0.11, "share_of_its_oxygens_on_Hf": 0.68}}, "Si_O_Si_bridges": 46, "oxygens_on_one_Si": 4, "O_O_bonds": 0}, "structure_from_the_learned_potentials": {"cell_angstrom": [10.5, 10.5, 29.0], "elements": "Si Si Si O O O O O Si O O O O O O O O O Si O Si O O O Si O O O O O Si O Si O O Si Si O Si Si Si O O O Si O O O Si O O Si O Si Si O O O O O O O O Si O O O Si Si O Si Si Hf O O Hf Hf O Hf O O O O O O Hf O Hf O Hf Hf O O Hf Hf O O O O Hf O O Hf O O O O Hf Hf Hf O Hf O O O O O Hf O O O O O Hf O Hf Hf O Hf O O O Hf O Hf O O O O O Hf O O O Y Zr Zr O O Y O O O O O Y O O O O O Zr O Y O Zr", "tags": "1010001100100101101101001010101101011000111101100110110100011001010110001221222122211212222212121222111211211122111121211121212211112222212111211111111111111111111111", "positions_angstrom": [[4.83, 8.221, 11.237], [5.356, 6.507, 5.799], [5.597, 1.538, 9.086], [4.18, 5.397, 5.638], [1.628, 4.806, 5.567], [1.114, 8.47, 7.733], [4.999, 2.298, 10.354], [4.879, 4.082, 12.376], [8.049, 5.33, 6.011], [6.78, 2.412, 8.464], [0.69, 2.199, 13.079], [6.089, 2.103, 5.947], [2.906, 4.525, 7.862], [2.935, 2.426, 11.821], [0.042, 10.028, 5.934], [8.334, 3.651, 11.895], [4.747, 6.72, 11.809], [6.75, 5.894, 5.206], [2.903, 5.555, 9.104], [5.686, 9.157, 12.258], [1.043, 8.726, 6.141], [5.45, 8.078, 9.739], [2.514, 9.02, 5.582], [9.442, 9.755, 8.267], [10.472, 1.839, 9.458], [4.476, 9.098, 7.485], [3.336, 8.82, 11.069], [7.927, 3.803, 6.519], [1.779, 10.382, 12.392], [8.487, 1.21, 6.716], [9.38, 4.316, 10.88], [1.135, 1.303, 10.42], [0.017, 8.71, 8.891], [10.413, 5.259, 11.809], [3.513, 2.834, 5.925], [1.61, 1.477, 11.966], [7.775, 0.488, 10.623], [0.571, 7.324, 5.481], [4.574, 1.642, 6.298], [4.758, 7.742, 8.319], [4.07, 3.34, 11.125], [9.01, 1.235, 9.943], [6.457, 0.286, 9.676], [7.131, 1.034, 12.137], [0.358, 5.767, 5.92], [10.352, 3.379, 9.91], [0.811, 9.204, 10.202], [5.62, 6.753, 7.382], [9.351, 6.058, 8.445], [1.616, 5.989, 10.001], [8.73, 5.166, 9.647], [4.083, 9.208, 5.904], [3.754, 4.603, 10.146], [1.304, 6.058, 11.597], [9.804, 0.37, 7.138], [9.689, 7.406, 9.252], [4.896, 7.964, 5.18], [0.142, 5.61, 7.54], [4.504, 1.344, 7.903], [8.121, 9.541, 11.319], [2.524, 5.362, 12.405], [0.369, 1.413, 7.843], [4.37, 0.25, 5.481], [4.12, 5.557, 12.736], [9.456, 5.36, 5.184], [1.269, 7.617, 12.2], [3.315, 7.041, 8.486], [1.784, 9.029, 11.474], [7.118, 9.869, 12.601], [8.207, 6.273, 7.331], [3.06, 4.377, 6.239], [7.349, 2.369, 6.928], [6.353, 7.954, 17.85], [9.873, 5.181, 23.764], [6.376, 7.988, 23.819], [8.066, 10.325, 19.63], [1.126, 9.139, 23.388], [9.875, 10.431, 23.765], [8.124, 3.889, 23.393], [2.79, 1.416, 16.424], [1.125, 7.67, 21.998], [1.123, 5.145, 21.806], [2.873, 5.182, 23.759], [4.335, 5.858, 14.242], [6.376, 9.031, 19.61], [2.875, 1.306, 22.289], [1.084, 6.389, 18.351], [8.127, 9.138, 23.392], [6.372, 2.739, 23.82], [6.374, 1.302, 22.295], [1.124, 3.89, 23.388], [8.122, 2.418, 22.006], [8.09, 1.179, 17.947], [2.875, 6.556, 22.29], [8.068, 4.972, 19.717], [4.633, 10.395, 21.807], [6.4, 0.971, 20.216], [2.876, 7.992, 23.815], [4.63, 5.146, 21.808], [4.625, 3.889, 23.39], [4.436, 3.714, 17.691], [2.918, 6.296, 20.14], [1.08, 10.096, 19.731], [8.125, 7.668, 22.004], [1.071, 8.882, 17.856], [6.24, 9.291, 16.334], [8.124, 5.142, 21.809], [2.874, 7.556, 18.501], [9.838, 7.549, 18.428], [2.937, 2.366, 18.297], [4.627, 7.67, 22.001], [9.872, 1.303, 22.292], [2.806, 9.07, 19.924], [2.995, 3.816, 19.849], [2.965, 6.897, 16.569], [6.401, 6.112, 20.288], [8.124, 10.393, 21.81], [6.429, 2.67, 17.418], [6.374, 5.18, 23.767], [9.771, 1.119, 20.076], [6.837, 1.523, 15.572], [10.401, 2.107, 16.162], [1.123, 10.395, 21.806], [9.919, 2.415, 18.327], [9.878, 7.991, 23.816], [4.709, 10.323, 19.656], [4.628, 9.139, 23.39], [1.122, 2.418, 21.998], [1.182, 4.883, 19.692], [6.43, 3.747, 19.288], [4.94, 1.159, 17.99], [9.803, 6.327, 20.137], [6.376, 6.553, 22.293], [4.625, 2.42, 22.0], [9.874, 6.554, 22.291], [6.375, 10.429, 23.768], [2.876, 10.432, 23.758], [8.268, 9.013, 17.848], [2.873, 2.742, 23.814], [4.792, 6.477, 18.324], [4.745, 4.941, 19.688], [2.982, 1.114, 19.986], [9.875, 2.741, 23.817], [9.839, 9.049, 19.859], [4.634, 5.465, 16.256], [8.144, 5.435, 16.301], [7.955, 10.309, 16.033], [2.363, 9.402, 15.44], [7.609, 9.72, 14.072], [1.231, 7.134, 15.48], [6.554, 6.623, 16.219], [9.874, 9.87, 15.658], [1.203, 3.505, 18.127], [9.716, 6.771, 16.37], [1.001, 0.962, 18.25], [7.152, 3.072, 13.703], [9.837, 3.807, 19.817], [8.804, 4.177, 14.674], [8.396, 3.842, 17.645], [1.178, 4.987, 15.011], [6.402, 4.015, 15.84], [1.062, 0.116, 16.328], [8.014, 6.432, 18.28], [4.287, 10.297, 16.158], [4.347, 9.024, 17.96], [0.182, 3.413, 14.655]]}, "structure_after_r2SCAN": {"cell_angstrom": [10.5, 10.5, 29.0], "elements": "Si Si Si O O O O O Si O O O O O O O O O Si O Si O O O Si O O O O O Si O Si O O Si Si O Si Si Si O O O Si O O O Si O O Si O Si Si O O O O O O O O Si O O O Si Si O Si Si Hf O O Hf Hf O Hf O O O O O O Hf O Hf O Hf Hf O O Hf Hf O O O O Hf O O Hf O O O O Hf Hf Hf O Hf O O O O O Hf O O O O O Hf O Hf Hf O Hf O O O Hf O Hf O O O O O Hf O O O Y Zr Zr O O Y O O O O O Y O O O O O Zr O Y O Zr", "tags": "1010001100100101101101001010101101011000111101100110110100011001010110001221222122211212222212121222111211211122111121211121212211112222212111211111111111111111111111", "positions_angstrom": [[4.899, 8.144, 11.198], [5.356, 6.507, 5.799], [5.608, 1.523, 9.08], [4.18, 5.397, 5.638], [1.628, 4.806, 5.567], [1.114, 8.47, 7.733], [5.031, 2.256, 10.372], [4.767, 4.062, 12.369], [8.049, 5.33, 6.011], [6.78, 2.412, 8.464], [0.643, 2.012, 12.932], [6.089, 2.103, 5.947], [2.906, 4.525, 7.862], [2.938, 2.342, 11.788], [0.042, 10.028, 5.934], [8.415, 3.51, 11.786], [4.749, 6.615, 11.649], [6.75, 5.894, 5.206], [2.904, 5.545, 9.101], [5.859, 8.967, 12.225], [1.043, 8.726, 6.141], [5.507, 8.072, 9.699], [2.514, 9.02, 5.582], [9.442, 9.755, 8.267], [10.501, 1.824, 9.434], [4.476, 9.098, 7.485], [3.412, 8.771, 11.07], [7.927, 3.803, 6.519], [1.853, 10.313, 12.341], [8.487, 1.21, 6.716], [9.421, 4.269, 10.828], [1.179, 1.22, 10.327], [0.017, 8.71, 8.891], [10.374, 5.282, 11.741], [3.513, 2.834, 5.925], [1.643, 1.368, 11.866], [7.84, 0.338, 10.475], [0.571, 7.324, 5.481], [4.574, 1.642, 6.298], [4.758, 7.742, 8.319], [4.059, 3.284, 11.116], [9.036, 1.219, 9.887], [6.472, 0.246, 9.595], [7.359, 0.744, 12.063], [0.358, 5.767, 5.92], [10.446, 3.361, 9.888], [0.87, 9.174, 10.167], [5.62, 6.753, 7.382], [9.351, 6.058, 8.445], [1.607, 5.989, 9.962], [8.75, 5.108, 9.6], [4.083, 9.208, 5.904], [3.688, 4.535, 10.14], [1.256, 6.068, 11.54], [9.804, 0.37, 7.138], [9.691, 7.401, 9.249], [4.896, 7.964, 5.18], [0.142, 5.61, 7.54], [4.504, 1.344, 7.903], [8.198, 9.319, 10.978], [2.453, 5.42, 12.426], [0.369, 1.413, 7.843], [4.37, 0.25, 5.481], [4.092, 5.54, 12.653], [9.456, 5.36, 5.184], [1.258, 7.605, 12.14], [3.315, 7.041, 8.486], [1.843, 8.97, 11.433], [7.391, 9.549, 12.409], [8.207, 6.273, 7.331], [3.06, 4.377, 6.239], [7.349, 2.369, 6.928], [6.832, 7.358, 17.482], [10.368, 4.491, 23.432], [6.872, 7.298, 23.487], [8.544, 9.639, 19.319], [1.622, 8.449, 23.056], [10.37, 9.741, 23.433], [8.619, 3.199, 23.06], [3.196, 0.766, 16.038], [1.62, 6.979, 21.665], [1.618, 4.455, 21.474], [3.369, 4.492, 23.427], [4.275, 5.994, 14.136], [6.862, 8.376, 19.268], [3.37, 0.616, 21.957], [1.588, 5.785, 18.148], [8.622, 8.448, 23.06], [6.867, 2.049, 23.488], [6.869, 0.612, 21.962], [1.619, 3.199, 23.055], [8.618, 1.728, 21.674], [8.551, 0.527, 17.685], [3.371, 5.865, 21.957], [8.554, 4.328, 19.381], [5.128, 9.705, 21.475], [6.884, 0.303, 19.88], [3.371, 7.302, 23.483], [5.125, 4.456, 21.476], [5.12, 3.199, 23.058], [4.912, 3.09, 17.284], [3.466, 5.606, 19.834], [1.57, 9.448, 19.416], [8.621, 6.978, 21.671], [1.578, 8.266, 17.585], [6.752, 8.762, 16.018], [8.619, 4.452, 21.477], [3.388, 6.918, 18.271], [10.348, 6.906, 18.103], [3.395, 1.712, 17.93], [5.122, 6.98, 21.669], [10.368, 0.613, 21.96], [3.316, 8.438, 19.652], [3.455, 3.151, 19.444], [3.423, 6.251, 16.418], [6.89, 5.431, 19.951], [8.619, 9.703, 21.478], [6.862, 2.08, 17.1], [6.869, 4.489, 23.434], [10.273, 0.431, 19.759], [7.415, 0.983, 15.327], [10.721, 1.262, 15.951], [1.618, 9.704, 21.473], [10.362, 1.713, 18.057], [10.373, 7.301, 23.483], [5.195, 9.695, 19.324], [5.124, 8.449, 23.058], [1.618, 1.728, 21.666], [1.642, 4.2, 19.353], [6.892, 3.081, 18.96], [5.377, 0.551, 17.638], [10.246, 5.648, 19.794], [6.871, 5.863, 21.961], [5.12, 1.73, 21.668], [10.369, 5.864, 21.959], [6.87, 9.739, 23.436], [3.371, 9.742, 23.426], [8.773, 8.378, 17.511], [3.368, 2.051, 23.481], [5.329, 5.821, 17.969], [5.23, 4.294, 19.346], [3.485, 0.47, 19.644], [10.37, 2.051, 23.485], [10.334, 8.38, 19.543], [5.058, 4.91, 15.874], [8.638, 4.906, 16.03], [8.512, 9.732, 15.772], [2.856, 8.709, 15.126], [8.107, 9.259, 13.755], [1.929, 6.418, 15.051], [7.014, 6.071, 15.828], [10.368, 9.121, 15.328], [1.619, 2.873, 17.712], [10.309, 6.088, 16.065], [1.528, 0.342, 17.962], [7.79, 2.521, 13.663], [10.32, 3.13, 19.514], [9.46, 3.658, 14.56], [8.858, 3.234, 17.346], [2.049, 4.209, 14.974], [6.877, 3.484, 15.473], [1.522, -0.635, 16.063], [8.479, 5.832, 17.948], [4.751, 9.654, 15.814], [4.838, 8.394, 17.632], [0.765, 2.827, 14.786]]}, "run_times": ["melt and quench of 2 cells with the learned potential PET-MAD, 64 runs (166 atoms): 2,063 to 6,118 s each on 4 vCPUs (AMD EPYC, Intel Xeon).", "r²SCAN relaxation, 128 runs (166 atoms): 125 to 1,102 s each on 16 vCPUs (AMD EPYC, Intel Xeon).", "HSE06 single point, 4 runs (166 atoms): 423 to 1,475 s each on 16 vCPUs (AMD EPYC, Intel Xeon)."]}